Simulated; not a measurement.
{"formula": "YZr3Rh4", "space_group": "R-3m", "property": "plasma frequency and Fermi velocity", "method": {"name": "r²SCAN", "program": "The DFT code and BoltzTraP2 26.3.1", "known_error": "In our tests on 28 metals, its plasma frequencies missed the measured ones by 13% in the median and were mostly too high, most of all in the magnets Fe and FeSn, at 1.7 and 2.6 times the measured."}, "notes": ["BoltzTraP2 interpolated the bands from 169 irreducible k-points. The sums over the Fermi surface are at 300 K, without spin–orbit coupling. The plasma frequency is Drude's, unscreened. All electrons are taken to have one mean free path λ, which isn't calculated. Correlations that make electrons heavier are left out."], "structure": {"cell": {"a": 4.557, "c": 25.173}, "sites": [["Y", "3a", 0, 0, 0], ["Zr", "3b", 0, 0, 0.5], ["Zr", "6c", 0, 0, 0.2474], ["Rh", "6c", 0, 0, 0.1318], ["Rh", "6c", 0, 0, 0.3957]], "relaxed_in": "r²SCAN", "starting_structure": "a calculated one from the Alexandria database"}, "values": {"plasma_frequency_eV": 3.6, "rms_fermi_velocity_1e5_m_per_s": 4.51, "resistivity_times_mean_free_path_1e-16_ohm_m2": 18.0, "lowest_plasma_frequency_eV": 3.19, "highest_plasma_frequency_eV": 3.79, "resistivity_times_mean_free_path_along_best_axis_1e-16_ohm_m2": 16.5, "resistivity_times_mean_free_path_along_worst_axis_1e-16_ohm_m2": 21.7}, "ground_state": {"method": "r²SCAN", "program": "dft", "energy_above_hull_meV_per_atom": 37, "magnetic_order": "none"}, "notes_on_the_results": {"notes": ["The plasma frequency is 3.79 eV in the ab plane and 3.19 along c, with a root mean square of 3.60. On their own k-mesh, these sums have 0.46 states per eV and atom at the Fermi level.", "The resistivity times λ is 16.5 × 10⁻¹⁶ Ω m² in the ab plane and 21.7 along c, with a harmonic mean of 18.0."]}, "run_times": {"this_property": ["r²SCAN single point with band energies (8 atoms, 338 k-points, bands at 58 k-points): 23 s on 4 vCPUs (AMD EPYC).", "r²SCAN single point with band energies, 2 runs (8 atoms, 338 k-points): 10 s (bands at 169 k-points) and 16 s (bands at 320 k-points) on 16 vCPUs (AMD EPYC).", "BoltzTraP2, band interpolation and Boltzmann transport, 2 runs (8 atoms, 4 bands): 4 s (58 irreducible k-points) and 4 s (169 irreducible k-points) on 4 vCPUs (AMD EPYC).", "Together these used 9.0 vCPU-minutes."]}}